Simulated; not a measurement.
{"formula": "CaSnSiO5", "space_group": "C2/c", "property": "the elastic constants, and the bulk, shear and Young's moduli", "method": {"name": "small strains, starting from the crystal as relaxed in LAK", "program": "VASP 6.6.1", "run_in": "LAK", "as_run": ["VASP strained the relaxed crystal, in LAK."], "in_general": "The cell is strained slightly along each independent direction, its atoms are relaxed, and the elastic constants are read from the stresses, in the ground state's own method and magnetic order. The moduli are Hill's means for a dense polycrystal at 0 K. They say how a perfect crystal gives at first, and nothing of when it yields or breaks. Our DFT code, VASP or ABINIT gives the forces and stresses, and our own scripts fit the constants to them. Outside our DFT code they also relax the atoms, and they correct VASP's stress for its cutoff."}, "notes": ["VASP strained the relaxed crystal, in LAK."], "caution": "Some of these results are doubtful; see the notes after them.", "values": {"bulk_modulus_in_GPa": null, "shear_modulus_in_GPa": null, "Young's_modulus_in_GPa": null}, "structure": {"cell": {"a": 6.732, "b": 8.949, "c": 7.212, "beta": 113.54}, "sites": [["Ca", "4e", 0, 0.337, 0.25], ["Sn", "4a", 0, 0, 0], ["Si", "4e", 0, 0.6807, 0.25], ["O", "4e", 0, 0.0882, 0.25], ["O", "8f", 0.1085, 0.2139, 0.6288], ["O", "8f", 0.1741, 0.4335, 0.9112]], "relaxed_in": "LAK", "starting_structure": "a measured one from the Crystallography Open Database"}, "notes_on_the_results": {"notes": ["Stiffness: a strain of about 1% moves atoms by up to 0.17 Å, too far for the stresses to be taken as linear in it, so there are no reliable elastic constants. The crystal is very soft along that motion, or unstable. Atoms of the site Ca move furthest, one of them roughly along c, under the strain ε₅ = −1.5%, ε₆ = +1.5% (x along a and y in the plane of a and b).", "A linear fit to the stresses all the same gives, in GPa, C₁₁ = 188, C₁₂ = 80.1, C₁₃ = 64.4, C₂₂ = 327, C₂₃ = 92.1, C₃₃ = 215, C₄₄ = 44.2, C₅₅ = 84.8, C₆₆ = 31.5, C₁₅ = 39.2, C₂₅ = 4.5, C₃₅ = −13.3, C₄₆ = 24.1 (atoms relaxed under strains of about 1%, x along a and y in the plane of a and b). Hill's mean of those gives a bulk modulus of 128 GPa and a shear modulus of 51.0 GPa. These numbers may be far off, and don't count as results."]}, "run_times": {"this_calculation": ["The learned potential PET-OMat, finite-difference Hessian to precondition DFT's relaxation, 8 runs (16 atoms): 13 to 15 s each on 4 vCPUs (AMD EPYC), summing to 1.9 min.", "VASP, LAK relaxation in a fixed cell for the elastic constants, 8 runs (16 atoms, 100 k-points): from 5.6 min (4 steps) to 16 min (8 steps) on 16 vCPUs, summing to 83 min.", "Together these used 22 vCPU-hours."]}}